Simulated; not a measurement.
{"material": "P6₃mc BeO(11-20) on Im-3m Mo(100)", "what": "A dielectric film's permittivity, and the inverse capacitance of its ideal interface, calculated in r²SCAN+rVV10", "check_against_measurements": "The interface capacitance from this method failed its check against measurements, so it is only an ideal, abrupt interface's and shouldn't be taken for a real device's. On six measured capacitors it did worse than guessing, being about 60 m²/F too low for two of amorphous Al₂O₃, for which sapphire stood in, and from 7 too low to 9 too high for the others. The permittivities were far better than guessing, but also missed the bars that were set beforehand: the static one through a few crystals with soft modes, and the electronic one narrowly.", "cell": {"method": "Both lattices are from r²SCAN+rVV10 in VASP, and the electrode is strained to fit the film. This is the pair's smallest fit, whose faces needn't be those that would grow. The learned potential PET-MAD, with D3's dispersion, relaxed 32 placings and chose the endings and how the two lie. r²SCAN+rVV10 in our DFT code then relaxed the stack to 0.01 eV/Å, within any symmetry that it nearly had, and with the electrode's last 3 Å held where that potential left it. The DFT runs have no spin. It wasn't searched for unstable modes, and nothing tests whether the two would react.", "film": {"bulk_lattice_lengths_A": [2.689, 2.689, 4.366], "atoms": 64, "thickness_between_outer_atoms_A": 20.1, "plane_at_the_interface_before_relaxing": "2 Be and 2 O"}, "electrode": {"bulk_lattice_lengths_A": [3.149, 3.149, 3.149], "atoms": 14, "thickness_between_outer_atoms_A": 9.1, "plane_at_the_interface_before_relaxing": "2 Mo", "strain_in_the_plane": "+4.6% and −1.9%"}, "shortest_distance_across": "2.14 Å, from the electrode's Mo to the film's O"}, "definitions": "The permittivity is along the film's normal. For a film of thickness t, 1/C per area is t/(ε ε₀) plus this one interface's inverse capacitance, and a capacitor's other interface adds its own. t counts from where the film would begin if all its atoms had the density of its middle, and each Å by which that plane is moved into the film adds 11.29/ε m²/F. A negative value only means that the film acts thinner than t. The added oxide thickness is the same quantity in Å of SiO₂. The electrode's imperfect screening is included. A small part of that, the Fermi level's rise within its bands, was worked out from its levels outside the program. Here t counts from 1.24 Å above the electrode's highest atom. Our DFT code's own output counts t from the input's dielectric_boundary, midway between the two sides, and lacks that small part, so it prints another value.", "with_relaxed_ions": {"method": "r²SCAN+rVV10, on 6×6 k-points with 0.15 eV of Gaussian smearing. A charged sheet over the film draws in 3×10¹² electrons per cm², and the values come from a straight line through the potential's change in the film. The ions relax in its field, at 0 K, with the film free along its normal and in shear but clamped in its plane. Constant forces cancel those that the first relaxation left.", "program": "Our DFT code (PAW, 500 eV)", "known_error": "The permittivity was a median of 4% from measurements at room temperature, on 39 crystals, but four of the five measured above 30 came out 18 to 110% too high. The inverse capacitance failed its check, and in trials on about 40 stacks a thicker film, a tighter relaxation or an electrode's finer k-mesh moved it by up to 0.8 m²/F, but for one that then fell into another structure.", "errors_from_the_lines_bend_and_any_leak_alone": {"permittivity": 0.009, "inverse_capacitance_m2_per_F": 0.02}, "static_permittivity": 6.7, "inverse_interface_capacitance_m2_per_F": -0.8, "added_oxide_thickness_A": -0.3}, "with_frozen_ions": {"method": "r²SCAN+rVV10, on 6×6 k-points with 0.15 eV of Gaussian smearing. A charged sheet over the film draws in 3×10¹² electrons per cm², and the values come from a straight line through the potential's change in the film. The ions are frozen.", "program": "Our DFT code (PAW, 500 eV)", "known_error": "The permittivity was 5% too high on average, against 36 measured crystals. This inverse capacitance wasn't compared with measurements. A k-mesh twice as fine moved it by up to 0.3 m²/F on ten electrodes. VASP repeated it within 0.5 on five of the six stacks that had a value in both codes.", "errors_from_the_lines_bend_and_any_leak_alone": {"permittivity": 0.002, "inverse_capacitance_m2_per_F": 0.03}, "electronic_permittivity": 2.95, "inverse_interface_capacitance_m2_per_F": -0.4, "added_oxide_thickness_A": -0.2}, "bulk_crystal": {"method": "The dielectric response of the film's bulk crystal in r²SCAN+rVV10, along the film's normal, at 0 K and in a fixed cell", "program": "our DFT code", "known_error": "Against measurements, the electronic value was 5% too high on average (41 crystals). The static one was a median of 5% off (43), but up to 60% too high where a mode is soft, and over three times too high in rutile.", "pressure_at_this_lattice_GPa": -0.4, "static_permittivity": 6.71, "electronic_permittivity": 2.95}, "structure": {"about": "As relaxed above. The first 64 atoms are the film's.", "cell_in_the_plane_A": [[4.366, 0.0], [0.0, 4.657]], "symbols": "Be Be O O Be Be O O Be Be O O Be Be O O Be Be O O Be Be O O Be Be O O Be Be O O Be Be O O Be Be O O Be Be O O Be Be O O Be Be O O Be Be O O Be Be O O Be Be O O Mo Mo Mo Mo Mo Mo Mo Mo Mo Mo Mo Mo Mo Mo", "positions_A": "4.23 0.61 36.94; 2.05 4.04 36.94; 2.73 0.75 37.12; 0.54 3.90 37.12; -0.02 3.09 35.86; 2.16 1.57 35.86; 2.69 3.11 35.82; 0.51 1.55 35.82; 4.34 0.77 34.44; 2.16 3.88 34.44; 2.69 0.78 34.46; 0.51 3.87 34.46; 4.34 3.10 33.12; 2.16 1.55 33.12; 2.69 3.10 33.11; 0.51 1.55 33.11; 4.34 0.77 31.77; 2.16 3.88 31.77; 2.69 0.77 31.77; 0.51 3.88 31.77; 4.34 3.10 30.43; 2.16 1.55 30.43; 2.69 3.10 30.43; 0.51 1.55 30.43; 4.34 0.77 29.08; 2.16 3.88 29.08; 2.69 0.77 29.08; 0.51 3.88 29.08; 4.34 3.10 27.74; 2.16 1.55 27.74; 2.69 3.10 27.74; 0.51 1.55 27.74; 4.34 0.77 26.40; 2.16 3.88 26.40; 2.69 0.77 26.40; 0.51 3.88 26.40; 4.34 3.10 25.05; 2.16 1.55 25.05; 2.69 3.10 25.05; 0.51 1.55 25.05; 4.34 0.77 23.71; 2.16 3.88 23.71; 2.69 0.77 23.71; 0.51 3.88 23.71; 4.34 3.10 22.37; 2.16 1.55 22.37; 2.69 3.10 22.37; 0.51 1.55 22.37; 4.34 0.78 21.02; 2.16 3.88 21.02; 2.69 0.77 21.02; 0.51 3.88 21.02; 4.34 3.10 19.68; 2.15 1.55 19.68; 2.69 3.10 19.69; 0.51 1.55 19.69; 4.34 0.77 18.33; 2.15 3.88 18.33; 2.70 0.76 18.32; 0.51 3.90 18.32; 4.32 3.10 17.01; 2.14 1.56 17.01; 2.72 3.05 17.07; 0.54 1.61 17.07; 2.43 3.49 6.00; 2.43 1.16 7.33; 2.43 3.49 8.97; 2.43 1.16 10.49; 2.43 3.48 12.07; 2.43 1.19 13.62; 2.45 3.78 15.08; 0.25 1.16 6.00; 0.25 3.49 7.33; 0.24 1.16 8.97; 0.25 3.49 10.49; 0.25 1.17 12.07; 0.25 3.46 13.62; 0.26 0.87 15.08"}, "run_times": ["structure search with the learned potential PET-MAD and D3 (78 atoms): 145 s on 16 vCPUs (Intel Xeon).", "r²SCAN+rVV10 relaxation of the stack in our DFT code (78 atoms): 117 s on 16 vCPUs (AMD EPYC).", "r²SCAN+rVV10 gating of the stack with frozen ions in our DFT code (78 atoms): 172 s on 16 vCPUs (AMD EPYC).", "r²SCAN+rVV10 gating of the stack with relaxed ions in our DFT code (78 atoms): 610 s on 16 vCPUs (AMD EPYC).", "r²SCAN+rVV10 dielectric response of the bulk crystal in our DFT code (4 atoms): 13 s on 16 vCPUs (AMD EPYC)."]}